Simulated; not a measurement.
{"formula": "MgMnRuGa", "space_group": "F-43m", "property": "relaxed structure and formation energy", "method": {"name": "r²SCAN", "program": "dft", "known_error": "On magnetic metals in our tests, it missed measured formation enthalpies by 0.08 eV per atom and volumes by 2% on average. Its competing phases and elements may have used any of our builds. Put on one zero, their energies agreed within 0.13 meV per atom in nine of ten, but about one magnetic run in fifty ended in another state."}, "notes": ["A learned potential took the relaxation's first steps, and DFT finished it. No distortion of lower symmetry was looked for, except any that an order of spins or orbitals brings, so the crystal may be unstable against one.", "The hull is built from a list of measured and predicted phases of these elements, in the same method. Most of those were relaxed by a learned potential and then loosely by DFT, which in a few left the potential's cell as it was.", "In our tests the cohesive energies of 22 transition metals missed by 0.4 eV per atom on average, and a compound carries its elements' errors in proportion.", "The states at the Fermi level are averaged over about 0.1 eV.", "Our list of phases has no other structure of this formula, so none was compared.", "r²SCAN can give a metal moments that are too large, or that the real one lacks, and can choose the wrong order."], "caution": "Some of these results are doubtful; see the notes after them.", "structure": {"cell": {"a": 6.138}, "sites": [["Mg", "4a", 0, 0, 0], ["Mn", "4c", 0.25, 0.25, 0.25], ["Ru", "4d", 0.75, 0.75, 0.75], ["Ga", "4b", 0.5, 0.5, 0.5]], "relaxed_in": "r²SCAN", "before_relaxation": {"source": "a calculated one from the Open Quantum Materials Database", "space_group": "F-43m", "cell": {"a": 6.147}, "sites": [["Mg", "4a", 0, 0, 0], ["Mn", "4c", 0.25, 0.25, 0.25], ["Ru", "4d", 0.75, 0.75, 0.75], ["Ga", "4b", 0.5, 0.5, 0.5]]}}, "values": {"formation_energy_eV_per_atom": -0.219, "energy_above_hull_meV_per_atom": 40, "cohesive_energy_eV_per_atom": 3.74, "band_gap_eV": 0.0, "states_at_fermi_level_per_eV_per_atom": 0.28, "unenhanced_sommerfeld_coefficient_mJ_per_K2_per_mol_of_atoms": 0.66, "density_g_per_cm3": 7.18, "volume_Å3_per_atom": 14.45, "magnetic_order": "antiferromagnetic", "kind_of_order_is_decided_in_this_method": true, "net_moment_μB_per_formula_unit": 0.0, "dimensions_of_bonding": 3, "is_polar": false, "nearest_neighbours_Å": {"Mg–Mn": 2.66, "Mg–Ru": 2.66, "Mn–Ga": 2.66}, "neighbours": {"Mg": "4 Ru at 2.66 Å, 4 Mn at 2.66 Å and 6 Ga at 3.07 Å", "Mn": "4 Mg at 2.66 Å, 4 Ga at 2.66 Å and 6 Ru at 3.07 Å", "Ru": "4 Mg at 2.66 Å, 4 Ga at 2.66 Å and 6 Mn at 3.07 Å", "Ga": "4 Mn at 2.66 Å, 4 Ru at 2.66 Å and 6 Mg at 3.07 Å"}, "lowest_mixture_of_other_formulas": [{"formula": "Mn2RuGa", "space_group": "F-43m", "share_of_atoms": 0.5, "formation_energy_eV_per_atom": -0.288, "structure_is_from": "our own calculations"}, {"formula": "MgRuGa2", "space_group": "P2_1/c", "share_of_atoms": 0.25, "formation_energy_eV_per_atom": -0.373, "structure_is_by_analogy": true}, {"formula": "Mg3Ru2", "space_group": "P4_132", "share_of_atoms": 0.156, "formation_energy_eV_per_atom": -0.138, "structure_is_from": "the Materials Project"}, {"formula": "Mg", "share_of_atoms": 0.094}], "energy_above_that_mixture_meV_per_atom": 40}, "notes_on_the_results": {"notes": ["The formation energy is relative to hcp Mg, antiferromagnetic δ-Mn (lower in r²SCAN than its usual form), hcp Ru and α-Ga.", "In its magnetic order, a distortion strains the crystal by up to 0.6%, which is averaged out in the structure that is given."]}, "run_times": {"relaxation_and_ground_state": ["The learned potential PET-OMat, first guess at the structure, which DFT may not use (4 atoms): 10 s on 4 vCPUs (AMD EPYC).", "r²SCAN single point, 6 runs (spin-polarised): from 8 s (4 atoms, 9×9×9 k-mesh, light settings) to 26 s (8 atoms, 512 k-points, light settings) on 4 vCPUs (Intel Xeon), summing to 1.7 min.", "r²SCAN single point, 2 runs (spin-polarised): 7 s (8 atoms, 864 k-points) and 11 s (16 atoms, 256 k-points, light settings) on 16 vCPUs (AMD EPYC).", "r²SCAN relaxation (4 atoms, 9×9×9 k-mesh, spin-polarised, 4 steps): 9 s on 4 vCPUs (Intel Xeon).", "r²SCAN relaxation, 2 runs (spin-polarised): 7 s (4 atoms, 15×15×15 k-mesh, 4 steps) and 16 s (8 atoms, 392 k-points, 5 steps) on 16 vCPUs.", "r²SCAN single point with band energies (8 atoms, 864 k-points, bands at 229 k-points, spin-polarised): 16 s on 16 vCPUs (AMD EPYC).", "Together these used 23 vCPU-minutes."]}}